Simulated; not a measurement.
{"formula": "NbSnSb", "space_group": "Fddd", "property": "optical response and colour of a metal", "method": {"name": "r²SCAN", "program": "dft", "known_error": "In our tests on 21 metals, its reflectance near 633 nm missed the measured one by 4 percentage points in the median, but by 19 to 28 in copper, TiN and AuAl₂, and in an earlier test by 38 in VN."}, "notes": ["The spectrum is that of independent particles, without local fields or spin–orbit coupling. The free electrons' damping isn't calculated, but taken as 0.1 eV. The transitions between bands are smeared by 0.1 eV, and their lifetimes, which would smooth peaks and dips, are left out.", "A reflectance is a flat surface's at normal incidence, and the colour is that of its mirror reflection in daylight. They and ε are means over polarisations. The film is free-standing and has that mean ε, and the sunlight is AM1.5G. The sphere is far smaller than the wavelength, and a value for a range is a mean over photon energy.", "The lowest plasmon is taken as the first energy at which ε₁ rises through zero with an ε₂ under 2, or under 5 if that zero is sharp. The strongest peak of energy loss can lie far higher. Over 8 eV ε₁ often grazes zero, so the plasmon can be many eV wide, and another zero could have counted. Its energy hasn't been tested against measurement.", "The remaining notes are on the crystal's structure and ground state.", "r²SCAN puts grey tin, the reference for Sn, about 0.1 eV per atom too far below white tin, the metal (against the real difference in Mehl et al., arXiv:2010.07168). So a metal's formation energy can be about 0.1 eV too high for each Sn atom, as our fit to measured intermetallics also finds, with a wide scatter. That changes its energy above the hull only where elemental Sn is a competing phase."], "caution": "The crystal's structure or ground state is in some doubt; see the notes after the results.", "values": {"unscreened_plasma_energy_of_free_electrons_eV": 2.72, "least_unscreened_plasma_energy_over_polarisations_eV": 2.31, "polarisation_of_plasmon_and_onset": "along a", "lowest_plasmon_eV": 16.81, "interband_onset_eV": null, "reflectance_percent": {"450 nm": 52, "550 nm": 54, "633 nm": 53, "650 nm": 52}, "permittivity_at_633_nm": {"ε1": 15, "ε2": 24}, "interband_ε2": {"0.5 eV": 29, "0.75 eV": 22, "1 eV": 25, "1.25 eV": 26, "1.5 eV": 27, "2 eV": 25, "3 eV": 24, "5 eV": 14}, "colour_CIELAB": {"L*": 78, "a*": 0, "b*": 1, "C*": 1}, "sunlight_absorbed_by_an_opaque_piece_percent": 46, "daylight_through_a_10_nm_film_percent": 16, "width_of_hyperbolic_range_eV": 0.0, "absorption_of_a_small_sphere_in_water_um2_per_um3": {"400 to 700 nm": 8.4, "700 to 1350 nm": 3.3}, "mean_interband_ε2_from_800_to_2500_nm": 25}, "structure": {"origin_choice": 2, "cell": {"a": 5.531, "b": 9.882, "c": 19.506}, "sites": [["Nb", "16g", 0.125, 0.125, 0.2513], ["Sn", "16f", 0.125, 0.2937, 0.125], ["Sb", "16g", 0.125, 0.125, 0.5503]], "relaxed_in": "r²SCAN", "starting_structure": "a calculated one from the Alexandria database"}, "ground_state": {"method": "r²SCAN", "program": "dft", "energy_above_hull_meV_per_atom": 20, "magnetic_order": "none"}, "notes_on_the_results": {"notes": ["The free electrons' plasma energy is 2.72 eV (3.0 along a, 2.8 along b and 2.3 along c). The plasmon is given for light polarised along a, where the crystal conducts best. That polarisation's ε₁ first rises through zero at 0.54 eV, but with an ε₂ of 23 that is too damped to count as a plasmon. The lowest zero that is sharp, or has little loss, is the plasmon at 16.81 eV.", "Up to 8 eV, the mean ε₂ of the transitions between bands has a local peak of 28 at 1.4 eV. For light polarised along a, the ε₂ of the transitions between bands is already over 1 at 0.3 eV, the lowest energy that is looked at, so no onset is given. A clear window, in which it stays under 1 just above the plasmon, is looked for only where the plasmon lies under 5 eV.", "The absorption of a small sphere of it in water has no strong, clear peak between 0.5 and 5 eV, but rises to 35 μm² per μm³ by 5 eV. The sphere's plasmon needs ε₁ near −3.5 and a small ε₂.", "From 3.36 eV to 4.21 eV, ε₁ is negative for one polarisation and positive for another, and that is the widest of several such stretches. But to count as hyperbolic it has to be larger in size than ε₂ in both, and no such range is 0.05 eV wide. Within that stretch it comes nearest at 4.01 eV, where ε is −2.5 + 18i along a, −5.6 + 22i along b and 2.0 + 20i along c.", "The remaining notes are on the crystal's structure and ground state.", "Learned potentials relaxed some other structures of this formula and put them higher, and DFT didn't calculate them, so one may still be lower."]}, "run_times": {"this_property": ["r²SCAN single point with independent-particle optics (12 atoms, 320 k-points, 160-point k-mesh for the optics, 181 bands, k·p interpolation between the k-points): 2.3 min on 4 vCPUs (AMD EPYC)."]}}